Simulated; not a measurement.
{"formula": "Mg3Ag5", "space_group": "P4/mmm", "property": "electric field gradients and quadrupole couplings", "method": {"name": "r²SCAN", "program": "dft", "known_error": "In our tests on 74 crystals, 83 quadrupole couplings of various elements lay typically 10% from the measured ones, and within 25% four times in five, though small ones can be far off."}, "notes": ["The gradients are for atoms at rest. Vzz is the tensor's principal value of largest size. A coupling is the size of eQVzz/h, for the isotope's tabulated quadrupole moment Q (Stone, IAEA, INDC(NDS)-0833, 2021). A site's number counts its element's sites in the structure's order."], "caution": "Some of these results are doubtful; see the notes after them.", "values": {"sites": {"Mg1": {"Vzz_1e21_V_per_m2": 0.35, "asymmetry": 0.0, "Vzz_axis": "along c (towards a neighbouring Ag)", "isotope": "25Mg", "quadrupole_coupling_size_MHz": 1.68, "highest_NQR_line_MHz": 0.504}, "Mg2": {"Vzz_1e21_V_per_m2": 0.16, "asymmetry": 0.0, "Vzz_axis": "along c (towards a neighbouring Ag)", "isotope": "25Mg", "quadrupole_coupling_size_MHz": 0.756, "highest_NQR_line_MHz": 0.227}, "Ag1": {"Vzz_1e21_V_per_m2": -2.96, "asymmetry": 0.0}, "Ag2": {"Vzz_1e21_V_per_m2": -1.2, "asymmetry": 0.0}, "Ag3": {"Vzz_1e21_V_per_m2": -2.7, "asymmetry": 0.0}}}, "structure": {"cell": {"a": 3.374, "c": 12.477}, "sites": [["Mg", "1a", 0, 0, 0], ["Mg", "2h", 0.5, 0.5, 0.3711], ["Ag", "1b", 0, 0, 0.5], ["Ag", "2g", 0, 0, 0.2494], ["Ag", "2h", 0.5, 0.5, 0.1227]], "relaxed_in": "r²SCAN", "starting_structure": "a calculated one from the Open Quantum Materials Database"}, "ground_state": {"method": "r²SCAN", "program": "dft", "energy_above_hull_meV_per_atom": 13, "magnetic_order": "none"}, "notes_on_the_results": {"notes": ["At Mg1, a coarser mesh of k-points changes the gradient by 5%.", "At Mg2, a coarser mesh of k-points changes the gradient by 9%.", "At Ag1, Ag2 and Ag3, a coarser mesh of k-points may change the gradient by up to a quarter, or by 0.04 × 10²¹ V/m² where it is small."]}, "run_times": {"this_property": ["r²SCAN single point with electric field gradients (8 atoms, 2,890 k-points): 12 s on 16 vCPUs (AMD EPYC).", "r²SCAN single point with electric field gradients (8 atoms, 1,352 k-points): 21 s on 4 vCPUs (AMD EPYC).", "Together these used 4.6 vCPU-minutes."]}}